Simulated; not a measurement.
{"formula": "Sc4MgC2S", "space_group": "P-6m2", "property": "optical response and colour of a metal", "method": {"name": "r²SCAN", "program": "dft", "known_error": "In our tests on 21 metals, its reflectance near 633 nm missed the measured one by 4 percentage points in the median, but by 19 to 28 in copper, TiN and AuAl₂, and in an earlier test by 38 in VN."}, "notes": ["The spectrum is that of independent particles, without local fields or spin–orbit coupling. The free electrons' damping isn't calculated, but taken as 0.1 eV. The transitions between bands are smeared by 0.1 eV, and their lifetimes, which would smooth peaks and dips, are left out.", "A reflectance is a flat surface's at normal incidence, and the colour is that of its mirror reflection in daylight. They and ε are means over polarisations. The film is free-standing and has that mean ε, and the sunlight is AM1.5G. The sphere is far smaller than the wavelength, and a value for a range is a mean over photon energy.", "These are the figures of the magnetic order that is given, and can change much with that order. The plasma energy and colour can be far off if the moments are false.", "The lowest plasmon is taken as the first energy at which ε₁ rises through zero with an ε₂ under 2, or under 5 if that zero is sharp. The strongest peak of energy loss can lie far higher. Over 8 eV ε₁ often grazes zero, so the plasmon can be many eV wide, and another zero could have counted. Its energy hasn't been tested against measurement."], "caution": "The crystal's structure or ground state is in some doubt; see the notes after the results.", "values": {"unscreened_plasma_energy_of_free_electrons_eV": 3.12, "least_unscreened_plasma_energy_over_polarisations_eV": 0.64, "polarisation_of_plasmon_and_onset": "across c", "lowest_plasmon_eV": 12.8, "interband_onset_eV": null, "reflectance_percent": {"450 nm": 37, "550 nm": 40, "633 nm": 38, "650 nm": 38}, "permittivity_at_633_nm": {"ε1": 8.1, "ε2": 11}, "interband_ε2": {"0.5 eV": 19, "0.75 eV": 14, "1 eV": 8.5, "1.25 eV": 5.9, "1.5 eV": 5.6, "2 eV": 12, "3 eV": 7.1, "5 eV": 7.6}, "colour_CIELAB": {"L*": 69, "a*": -3, "b*": 4, "C*": 5}, "sunlight_absorbed_by_an_opaque_piece_percent": 58, "daylight_through_a_10_nm_film_percent": 36, "width_of_hyperbolic_range_eV": 0.19, "absorption_of_a_small_sphere_in_water_um2_per_um3": {"400 to 700 nm": 18, "700 to 1350 nm": 10}, "mean_interband_ε2_from_800_to_2500_nm": 9.7}, "structure": {"cell": {"a": 3.394, "c": 14.081}, "sites": [["Sc", "2g", 0, 0, 0.3753], ["Sc", "2h", "1/3", "2/3", 0.2027], ["Mg", "1a", 0, 0, 0], ["C", "2i", "2/3", "1/3", 0.2856], ["S", "1d", "1/3", "2/3", 0.5]], "relaxed_in": "r²SCAN", "starting_structure": "a calculated one from the Open Quantum Materials Database"}, "ground_state": {"method": "r²SCAN", "program": "dft", "energy_above_hull_meV_per_atom": 23, "magnetic_order": "ferromagnetic", "kind_of_order_is_decided_in_this_method": false}, "notes_on_the_results": {"notes": ["The free electrons' plasma energy is 3.12 eV (3.8 across c and 0.6 along c). The plasmon is given for light polarised across c, where the crystal conducts best. That polarisation's ε₁ first rises through zero at 1.38 eV, but with an ε₂ of 4.8 that is too damped to count as a plasmon. With such a loss a zero counts only if its width is under a fifth of its energy, and this one's width is 0.34 eV. The lowest zero that is sharp, or has little loss, is the plasmon at 12.80 eV.", "Up to 8 eV, the mean ε₂ of the transitions between bands has local peaks of 13 at 2.1 eV and 9.3 at 3.7 eV. For light polarised across c, the ε₂ of the transitions between bands is already over 1 at 0.3 eV, the lowest energy that is looked at, so no onset is given. A clear window, in which it stays under 1 just above the plasmon, is looked for only where the plasmon lies under 5 eV.", "At 633 nm, by axis, ε is 4.7 + 9.1i across c and 15 + 16i along c. Depending on the polarisation, it reflects 35% across c and 45% along c, a contrast of 11 points by the unrounded values.", "Between 0.5 and 5 eV, a small sphere of it in water absorbs with its most prominent peak at 1.32 eV, where its cross-section for each volume is 17 μm² per μm³ and ε is −1.9 + 5.3i for the polarisation that absorbs most. By 5 eV that cross-section has risen further, to 50. The sphere's plasmon needs ε₁ near −3.5 and a small ε₂.", "From 0.62 eV to 0.81 eV the crystal is hyperbolic: ε₁ is negative for one polarisation and positive for another, and in both larger in size than ε₂. The loss matters least at 0.72 eV, where ε is −21 + 19i across c and 12 + 11i along c. Its lower end is set by the positive ε₁, and just beyond it ε is 11 + 11i along c. Its upper end is set by the positive ε₁, and just beyond it ε is 12 + 12i along c.", "The remaining notes are on the crystal's structure and ground state.", "The magnetic order is undecided, since no order with opposed spins was tried. DFT often gives a metal weak moments that the real one lacks, so this one's may not be real."]}, "run_times": {"this_property": ["r²SCAN single point with independent-particle optics (8 atoms, 900 k-points, 98 bands, k·p interpolation between the k-points, spin-polarised): 91 s on 4 vCPUs (AMD EPYC)."]}}